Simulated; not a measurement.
{"formula": "Ce", "space_group": "Fm-3m", "property": "optical response and colour of a metal", "method": {"name": "r²SCAN", "program": "dft", "known_error": "In our tests on 21 metals, its reflectance near 633 nm missed the measured one by 4 percentage points in the median, but by 19 to 28 in copper, TiN and AuAl₂, and in an earlier test by 38 in VN."}, "notes": ["The spectrum is that of independent particles, without local fields or spin–orbit coupling. The free electrons' damping isn't calculated, but taken as 0.1 eV. The transitions between bands are smeared by 0.1 eV, and their lifetimes, which would smooth peaks and dips, are left out.", "A reflectance is a flat surface's at normal incidence, and the colour is that of its mirror reflection in daylight. They and ε are means over polarisations. The film is free-standing and has that mean ε, and the sunlight is AM1.5G. The sphere is far smaller than the wavelength, and a value for a range is a mean over photon energy. The dip is the lowest clear local minimum from 390 to 750 nm, and its place is only rough.", "Correlation, which makes the electrons of a narrow f band heavier, is left out, so the real plasma energies are probably lower. r²SCAN misplaces the f levels of Ce, so the transitions from or to them are unreliable.", "The lowest plasmon is taken as the first energy at which ε₁ rises through zero with an ε₂ under 2, or under 5 if that zero is sharp. The strongest peak of energy loss can lie far higher. Over 8 eV ε₁ often grazes zero, so the plasmon can be many eV wide, and another zero could have counted. Its energy hasn't been tested against measurement.", "The remaining notes are on the crystal's structure and ground state.", "r²SCAN leaves the 4f electron of trivalent Ce at the Fermi level, which can make an insulator a metal. A partly filled 4f shell has several states in r²SCAN, and a calculation can end in one that is up to 0.1 eV per atom above the lowest."], "caution": "The crystal's structure or ground state is in some doubt; see the notes after the results.", "structure": {"cell": {"a": 4.664}, "sites": [["Ce", "4a", 0, 0, 0]], "relaxed_in": "r²SCAN", "starting_structure": "a measured one from the Crystallography Open Database"}, "values": {"unscreened_plasma_energy_of_free_electrons_eV": 4.78, "lowest_plasmon_eV": 10.83, "interband_onset_eV": null, "reflectance_percent": {"450 nm": 72, "550 nm": 75, "633 nm": 71, "650 nm": 72}, "permittivity_at_633_nm": {"ε1": -15, "ε2": 45}, "dip_in_reflectance": {"wavelength_nm": 610, "reflectance_percent": 71}, "interband_ε2": {"0.5 eV": 138, "0.75 eV": 146, "1 eV": 79, "1.25 eV": 59, "1.5 eV": 57, "2 eV": 44, "3 eV": 22, "5 eV": 4.6}, "plasmonic_quality_−ε1/ε2_at_633_nm": 0.33, "colour_CIELAB": {"L*": 89, "a*": -3, "b*": 1, "C*": 3}, "sunlight_absorbed_by_an_opaque_piece_percent": 26, "daylight_through_a_10_nm_film_percent": 8, "absorption_of_a_small_sphere_in_water_um2_per_um3": {"400 to 700 nm": 6.9, "700 to 1350 nm": 2.3}, "mean_interband_ε2_from_800_to_2500_nm": 95}, "ground_state": {"method": "r²SCAN", "program": "dft", "energy_above_hull_meV_per_atom": 0, "magnetic_order": "none"}, "notes_on_the_results": {"notes": ["The mean ε₁ first rises through zero at 0.43 eV, but with an ε₂ of 156 that is too damped to count as a plasmon. The lowest zero that is sharp, or has little loss, is the plasmon at 10.83 eV.", "Up to 8 eV, the mean ε₂ of the transitions between bands has local peaks of 146 at 0.6 eV and 4.3 at 6.2 eV. It is already over 1 at 0.3 eV, the lowest energy that is looked at, so no onset is given. A clear window, in which it stays under 1 just above the plasmon, is looked for only where the plasmon lies under 5 eV.", "The absorption of a small sphere of it in water has no strong, clear peak between 0.5 and 5 eV, but rises to 51 μm² per μm³ by 5 eV. The sphere's plasmon needs ε₁ near −3.5 and a small ε₂.", "The remaining notes are on the crystal's structure and ground state.", "Its volume ends 26% smaller and its cell's a ends 10% shorter than in the measured structure from which it began, which is beyond the usual error."]}, "run_times": {"this_property": ["r²SCAN single point with independent-particle optics (1 atom, 13×13×13 k-mesh, 20 empty bands): 14 s on 4 vCPUs (AMD EPYC)."]}}